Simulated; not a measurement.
{"film": "NiAl", "face": "NiAl(110)", "precursor": "Ni(CH2CHCH2)2", "co_reactants": ["Al(N(CH3)2)3", "H2"], "about": "A calculated cycle of thermal atomic layer deposition (ALD), in growth on one face of the film itself, so it says nothing of nucleation on another material. Its values are calculated, and use a measurement only where they say so. The precursor and the process may never have been tried, and volatility wasn't calculated. * marks an adsorbed species, (g) a gas and (s) a solid. Formulas show which atoms are joined, and no multiple bonds.", "caveat": "In rev-vdW-DF2's tests of this slab with Cl, CO and an adatom, a finer k-mesh than the energies' moved an energy of adsorption by up to 0.02 eV (1.2%), a wider cell (where the site was the same) by 0.01 eV (1.1%), and more held layers by 0.04 eV (2.9%), where the percentages are of those energies' mean size.", "series": ["Thermal ALD on NiAl(110) with Al(N(CH3)2)3 and then H2, in which the metal's precursor changes", "Thermal ALD on NiAl(110) from Ni(CH2CHCH2)2, in which the co-reactant changes", "Thermal ALD from Ni(CH2CHCH2)2 and Al(N(CH3)2)3 and then H2, in which the film or its face changes"], "conditions": "Ni(CH2CHCH2)2 at 10 Pa for 2 s, then Al(N(CH3)2)3 at 100 Pa for 10 s, then H2 at 100 Pa for 10 s, each followed by 5 s in vacuum. Single Al(N(CH3)2)3 units are in equilibrium with larger molecules, which are taken to land as such units with no barrier.", "method": {"slab": "The slab was cut from the crystal at rev-vdW-DF2's lattice (a = 2.881 Å), and is 6.2 Å thick, with its lowest 50% of atoms held and Al and Ni outermost. In rev-vdW-DF2 it had the lowest surface energy of 8 endings of 5 low-index faces that aren't polar, each in its smallest cell, at chemical potentials midway between those of the film's equilibria with its two neighbouring solids.", "dft": "Plane-wave PAW DFT in our DFT code. Each adsorbed fragment and each step was calculated alone on a slab about 11 to 14 Å wide. Learned potentials proposed poses and paths, and rev-vdW-DF2 gave the structures and the adsorbates' harmonic vibrations. r²SCAN+rVV10, optB88-vdW and RPBE are single points on those. optB88-vdW is close kin to rev-vdW-DF2, so their agreement shows little. RPBE has no dispersion, and can leave a molecule unbound on those structures, which acts as a false barrier to its landing, so its kinetics means little for bulky precursors.", "network": "The steps were listed by rule: the loss of each ligand, the scissions of small fragments, chosen transfers of H and of ligands, and the ways to volatile products. A step outside that list may be faster. A metal complex or silane that any of our cycles doses is taken only in the pose in which it lands, even where a step makes it on the face. Some have a form that is lower by 0.2 to about 2 eV, so such a step can be far too slow. A larger ligand breaks down only by the one or two routes that a rough search with the learned potential PET-MAD found easiest, and takes H in one order. That choice matters: for one Ru precursor, adding other cycles' carbon fragments cut the growth 7 to 600 times, and the precursor's own deposition thousands of times. The co-reactant by itself runs on all this cycle's steps, which depend on the precursor's ligands, so its own deposit, and whether growth counts as self-limited, can differ greatly between cycles on one face.", "rates": "Harmonic transition-state theory, on the adsorbates' own modes less a saddle's lowest, with those under 50 cm⁻¹ raised to that, and ideal gases with their full entropy. There's no tunnelling, and equivalent paths count once. Diffusion and a molecule's landing in its adsorbed state are assumed to have no barrier. An atom joins or leaves a solid, with no barrier, as a bare adatom. On a flat face a lone one usually lies well above the solid, so the last ligand may leave more easily at a real step or island. A metal atom can also do so with one of the face's O, as at a kink, and in a further run with one halogen. Either can give etching, which may or may not be real. Where DFT's layers of a compound film's own elements, or of Al or Zn, gather into islands, atoms also pass straight between those and the solids, which can speed etching as well as growth, though a step's values are a lone adatom's. Other atoms first have to leave theirs.", "simulation": "Our own mean-field rate equations, with 15 sites a nm² and nothing fitted to measurements, ran from the clean face for up to 100 cycles. Residues can go on building up for thousands, so even a growth that isn't marked as still changing may later fall, or stop. By-products never return, one with a metal, Si or B but no C or H leaves no faster than its vapour pressure in that functional allows (where it isn't also a reactant, and the calculated solids and 100 Pa of O2 can make it up; RPBE's is often many powers of ten above the others', and can give false etching), and the face keeps its structure. In a cycle, residues stay on top and block the face, and a solid that their chemical potentials favour is only noted. The precursor was also run by itself, on the steps that all its cycles on this face share, and once more with its metal's carbides, nitrides, oxides and phosphides free to grow and one atomic layer of the film within reach. Any carbon of its own can also become graphite, with no barrier, in a third such run, and in no other. In those three its own O, and its N except on a nitride, are crowded as its other fragments are. No other solid has a surface of its own, so the model can miss the growth of an oxide that ends a real window. The cycles ended sooner only where they repeated exactly, or were very slow to integrate. Any others are marked as still changing if their deposit varied by over 5% plus 0.005 atoms a nm² in the last 30, unless they swing. A swing's mean can depend on the time steps. The metal and each calculated compound of the film's two elements can grow, with no barrier to nucleation or to mixing, though a bare metal atom reaches a compound only through its pure solid, and one atomic layer of the earlier film can react in each cycle, or in the whole of a reactant's run by itself. Many windows rest on that depth. Bare foreign adatoms that are under 1e-20 a site name no solid, unless the face also holds islands of them, or bare carbon chains.", "crowding": "A fragment's binding weakens as in DFT's layers of it, or of one with the same two or more atoms other than H, and steeply beyond the densest, which a small cell can make too sharp for a large ligand. Any other, and NH3, is raised by the layer's spreading pressure times its van der Waals footprint, and if it's volatile by at most its binding. Any attraction in DFT's layers is left out, unless single atoms gather into islands. A gas with a calculated vapour pressure counts as volatile above 1e-4 Pa, a sharp switch that can itself start or stop the growth. Only this cycle's own layers lend their curves, so another cycle on this face may crowd the same fragment differently. A molecule that may lie on top of the layer takes almost no room, so one that evaporates slowly can pile up past a layer. A metal complex's saddle is raised as its reactants are, and any other by the mean of its two sides. There are no hydrogen bonds between unlike species, so NH3 and H2O are hindered too much. In 5678 of our rev-vdW-DF2 calculations of a fragment or a saddle in a layer of another, made after this rule was chosen, the mean rise was 0.52 eV, and 0.80 eV by this rule, whose mean error was 0.50 eV (77% of the rises' mean size). 40% of those layers were of O, CO, Cl or F, and 75% on pure metals. A full layer can jam, since a step's products need their whole size in it, which can give a false lack of growth. Growth can be very sensitive to those sizes: making one residue 7% smaller cut one cycle's a hundredfold, and giving fragments that differ only in H their own sizes, in place of one, moved some onsets by over 200 K, in several functionals alike. The model also assumes that H crowds only H, that bare metal atoms crowd only each other, that a co-reactant's own O, N, halogen, Si, B, Al or Zn species crowd only each other (but for O beside a halide or oxide precursor), and that all the rest crowd each other. In DFT's layers those groups do crowd each other. The assumption stands in for a real layer's defects and for reactions on top of it, so the groups' amounts can add up to more than a real face holds. One further run has a single group. Where a layer was calculated in two cells, and its lone fragment binds more strongly in the wider one than in the narrower, that gain is left out, as is any smaller repulsion."}, "checks_against_measurements": ["This model missed our pass mark against published processes (70% of each outcome right, and temperatures within 50 K, better than guessing their median and 75% in order). So did an earlier version, whose cases guided its changes. It ran at its own doses, on flat faces, and is fitted to no case, but wasn't built blind to any. Growth counted, self-limited or not, at any temperature that the paper tried, unless one foreign solid stayed favoured. The figures are rev-vdW-DF2's. Its new cases are too few for a pass. Of 6 processes that grew the metal, it grew it in 3, but all of those are just old cases with one more dose. In 6 that grew an oxide or a nitride, it grew no metal, but nothing else either. For 7 precursors, its temperatures of decomposition were a mean 219 K from the published ones (42% of the absolute temperature; +162 K with its sign), or 120 K (23%; +40 K) if their carbon can become graphite, against 85 K for guessing their median. Many of the published ones are only upper bounds, and one is disputed. On the old cases, which are no test of the changes, it grew the metal in 19 of the 24 that did (RPBE in 4, and rev-vdW-DF2 in 2 if every adsorbate crowds every other), and wrongly in 3 of the 11 that didn't. It was off by 78 K (16%; +58 K) in 18 lowest reported temperatures of growth, against 47 K for guessing, and by 267 K (50%; +255 K) in 8 of decomposition, or 126 K (24%; +37 K) with graphite, against 86 K. Temperatures outside 50 to 650 °C count as those ends, and without graphite 9 of the 15 precursors didn't decompose below 650 °C. Most of the processes that grew the metal burn the ligands of Ru, Rh or Ir, and none confirms the model's growth from a chloride, or of a silicide or an aluminide.", "Against the tabulated enthalpies of 26 whole reactions of 12 precursors (halides, carbonyls and RuO₄), for each molecule of precursor, the mean absolute error was 1.57 eV (47% of the mean size) in rev-vdW-DF2, 1.59 (47%) in r²SCAN+rVV10, 1.94 (57%) in optB88-vdW and 1.76 (52%) in RPBE. Every one was too far uphill in every method, so the methods' spread doesn't show this error. VASP repeated three of them in all but RPBE, and was a further 0.05 to 0.36 eV uphill (2% to 13% of the error). In rev-vdW-DF2, 93 differences between them of over 0.3 eV (5.1 on average) were 15% off, and 95% had the right sign. So rev-vdW-DF2 missed our pass mark (0.5 eV and 15%). For 3 that burn two precursors' ligands, the mean absolute error was 5.53 eV (8.9% of the mean size) in rev-vdW-DF2, 4.46 (7.1%) in r²SCAN+rVV10, 5.67 (9.1%) in optB88-vdW and 4.88 (7.8%) in RPBE. So rev-vdW-DF2 missed our pass mark (the same).", "Against 15 barriers of small molecules on Ru, Rh, Ir and NiAl, derived from measurements (three are those of functionals that match molecular beams, one of them RPBE), the mean absolute error was 0.41 eV (46% of the mean size) in rev-vdW-DF2, 0.50 (55%) in r²SCAN+rVV10, 0.35 (39%) in optB88-vdW and 0.16 (18%) in RPBE. On average rev-vdW-DF2 put the 7 from the gas 0.56 eV (77%) too low, the 5 splittings on the surface 0.29 eV (31%) too low and the 3 recombinations 0.28 eV (22%) too high. In rev-vdW-DF2, 29 differences between them of over 0.2 eV (0.87 on average) were 58% off, and 86% had the right sign. So rev-vdW-DF2 missed our pass mark (0.2 eV and 25%, with differences under 50% off and 85% right in sign). RPBE met it. Trends between faces are barely tested. No measured case had a halogen, a precursor or a large ligand, or was on Mo or a silicide.", "Against 9 binding energies of H, O and small molecules on Ru, Rh and Ir, derived from measurements, the mean absolute error was 0.33 eV (29% of the mean size) in rev-vdW-DF2, 0.49 (43%) in r²SCAN+rVV10, 0.33 (29%) in optB88-vdW and 0.29 (25%) in RPBE. In rev-vdW-DF2, all of them were too strong. RPBE's error is mostly that of NH₃ and two alkanes, which it binds too weakly or not at all. In rev-vdW-DF2, 7 differences between them of over 0.2 eV (0.61 on average) were 25% off, and 100% had the right sign. So rev-vdW-DF2 missed our pass mark (0.2 eV and 25%, with differences under 50% off and 85% right in sign). Trends between faces are barely tested. No measured case had a halogen, a precursor or a large ligand, or was on Mo or a compound."], "this_network": {"fragments": 64, "steps": {"with a saddle": 99, "with no saddle on their lowest proposed path": 1}, "layers": 15}, "how_steps_are_given": "Each functional's list is the reaction energy and the barrier (electronic, in eV), and log10 of the rate constant per second at 200, 300 and 400 °C. All are for the bare face, and count from reactants that lie apart, so crowding changes them. A rate is the constant times each reactant's coverage, and a landing's is for one site at its dose's pressure. The bonds and the prefactor are rev-vdW-DF2's, and the prefactor goes with the electronic barrier at 300 °C. The lists of fastest steps rank only scissions, chosen transfers and desorption, and not additions or most other reverse steps, which may be faster.", "cycle": {"simulation": "rev-vdW-DF2's at 175 °C", "outcome": "self-limited growth, with solid C favoured", "its last cycle's balance for each Ni atom, to two figures, without traces but with side reactions, which an endless supply of gas can make huge": "1.1 [Al(N(CH3)2)3]2(g) + Ni(CH2CHCH2)2(g) + 0.56 H2(g) → 0.098 Ni2Al3(s) + 0.074 Ni3Al4(s) + 0.58 NiAl(s) + Al(CH2CHCH2)(N(CH3)2)2(g) + 0.15 CH3CHCH2(g) + 2.8 HN(CH3)2(g) + 1.3 CH3NCH2(g) + 0.99 C2H4(g) + 0.099 C2H6(g) + 0.32 C2H2(g) + 0.4 HCN(g) + 0.11 CH4(g)", "route": "One closed route along that cycle's net flows, for one unit of NiAl. Others run beside it, so its net reaction needn't be the balance.", "net": {"reaction": "3/2 [Al(N(CH3)2)3]2(g) + Ni(CH2CHCH2)2(g) + 5/2 H2(g) → NiAl(s) + 2 Al(CH2CHCH2)(N(CH3)2)2(g) + 5 HN(CH3)2(g)", "electronic energy, and free energy at 200, 300 and 400 °C with each gas at 1 bar, in eV": {"rev-vdW-DF2": [2.09, -0.1, -0.62, -1.14], "r²SCAN+rVV10": [2.3, 0.11, -0.42, -0.93], "optB88-vdW": [2.66, 0.46, -0.06, -0.58], "RPBE": [-0.25, -2.44, -2.97, -3.48]}, "agreement": "The functionals agree on the sign at 300 °C, where they differ by up to 2.91 eV, or 286% of its mean size.", "by_other_methods": {"about": "Enthalpy at 298 K, partly from measurement. The gases and the solid's free atoms are in each method, in Gaussians, with rev-vdW-DF2's vibrations. The atoms condense by their elements' measured enthalpies of sublimation (CRC Handbook, 2000), and a compound forms from its elements in rev-vdW-DF2. It has no spin–orbit coupling, whose lowering of a heavy atom would put deposition further downhill. No rate or simulation uses it. Against the tabulated enthalpies of 12 reductions of gaseous halides and oxides by H₂, the mean absolute error was 0.46 eV (20% of the mean size) in ωB97M-V, 0.55 (23%) in ωB97M(2) and 0.35 (15%) in CCSD(T). So ωB97M-V missed our pass mark (0.5 eV and 15%). On the 26 reactions by which the slabs' methods were checked, the mean absolute error was 0.72 eV (21% of the mean size) in ωB97M-V, 0.85 (25%) in ωB97M(2) and 0.32 (9.4%) in CCSD(T). On the 3 that burn ligands, the mean absolute error was 1.68 eV (2.7% of the mean size) in ωB97M-V, 1.68 (2.7%) in ωB97M(2) and 0.32 (2.1%) in CCSD(T) (on the 1 that gave a value). No scored case had Rh or Ir. The double hybrid ωB97M(2) can break down on Ni and Co complexes: it gives 4.0 eV for Ni(CO)4 → Ni + 4 CO, over twice CCSD(T)'s 1.9. No scored case had Co.", "enthalpy_at_25_°C_eV": {"ωB97M-V": 2.18, "ωB97M(2)": 3.87}}}, "doses": [{"dose": "Ni(CH2CHCH2)2", "sum": "Ni2Al3(s) + Ni(CH2CHCH2)2(g) + 2 Al(N(CH3)2)* → 3 NiAl(s) + 2 Al(CH2CHCH2)(N(CH3)2)*", "steps": [{"step": "Ni(CH2CHCH2)2(g) → Ni(CH2CHCH2)2*", "rev-vdW-DF2": [-0.97, 0.0, 3.8, 3.8, 3.8], "r²SCAN+rVV10": [-1.1, 0.0, 3.8, 3.8, 3.8], "optB88-vdW": [-0.99, 0.0, 3.8, 3.8, 3.8], "RPBE": [0.56, 0.56, -7.2, -6.0, -5.2]}, {"step": "Ni(CH2CHCH2)2* → Ni(CH2CHCH2)* + CH2CHCH2*", "rev-vdW-DF2": [-0.45, 0.13, 11.9, 12.2, 12.5], "r²SCAN+rVV10": [-0.48, 0.22, 10.9, 11.4, 11.7], "optB88-vdW": [-0.46, 0.04, 12.9, 13.0, 13.1], "RPBE": [-0.67, 0.0, 13.0, 13.1, 13.1], "bonds_at_the_saddle": "Ni–C 2.50 Å", "log10_prefactor": 13.3}, {"step": "Ni(CH2CHCH2)* → Ni* + CH2CHCH2*", "rev-vdW-DF2": [0.85, 1.26, -1.2, 1.1, 2.6], "r²SCAN+rVV10": [0.97, 1.35, -2.2, 0.2, 1.9], "optB88-vdW": [0.86, 1.29, -1.5, 0.8, 2.4], "RPBE": [1.08, 1.56, -4.4, -1.6, 0.4], "bonds_at_the_saddle": "Ni–C 2.40 Å", "log10_prefactor": 12.1}, {"step": "Al(N(CH3)2)* + CH2CHCH2* → Al(CH2CHCH2)(N(CH3)2)*", "times": "2", "rev-vdW-DF2": [-0.56, 0.35, 8.9, 9.5, 9.9], "r²SCAN+rVV10": [-0.47, 0.35, 8.9, 9.5, 9.9], "optB88-vdW": [-0.68, 0.35, 8.9, 9.5, 9.9], "RPBE": [-0.36, 0.52, 7.1, 8.0, 8.7], "bonds_at_the_saddle": "Al–C 3.25 Å", "log10_prefactor": 12.6}, {"step": "Ni2Al3(s) → 2 NiAl(s) + Al*", "reaction_energy_eV": {"rev-vdW-DF2": 0.68, "r²SCAN+rVV10": 0.75, "optB88-vdW": 0.73, "RPBE": 0.77}}, {"step": "Ni* → Ni(s)", "reaction_energy_eV": {"rev-vdW-DF2": -0.96, "r²SCAN+rVV10": -1.2, "optB88-vdW": -0.92, "RPBE": -0.87}}, {"step": "1/3 Ni(s) + Al* → 1/3 NiAl3(s)", "times": "3", "reaction_energy_eV": {"rev-vdW-DF2": -0.74, "r²SCAN+rVV10": -0.82, "optB88-vdW": -0.7, "RPBE": -0.86}}, {"step": "1/2 NiAl3(s) → 1/2 NiAl(s) + Al*", "times": "2", "reaction_energy_eV": {"rev-vdW-DF2": 0.36, "r²SCAN+rVV10": 0.42, "optB88-vdW": 0.33, "RPBE": 0.49}}]}, {"dose": "Al(N(CH3)2)3", "sum": "3/2 [Al(N(CH3)2)3]2(g) + 2 Al(CH2CHCH2)(N(CH3)2)* → 2 Al(CH2CHCH2)(N(CH3)2)2(g) + Al(N(CH3)2)3* + 2 Al(N(CH3)2)2*", "steps": [{"step": "[Al(N(CH3)2)3]2(g) → 2 Al(N(CH3)2)3*", "times": "3/2", "rev-vdW-DF2": [-3.24, 0.0, 4.7, 4.6, 4.3], "r²SCAN+rVV10": [-3.41, 0.0, 4.7, 4.6, 4.5], "optB88-vdW": [-3.35, 0.0, 4.7, 4.6, 4.5], "RPBE": [-0.65, 0.0, -1.6, -4.1, -5.7]}, {"step": "Al(N(CH3)2)3* → Al(N(CH3)2)2* + N(CH3)2*", "times": "2", "rev-vdW-DF2": [0.36, 0.69, 6.1, 7.3, 8.2], "r²SCAN+rVV10": [0.35, 0.75, 5.5, 6.8, 7.8], "optB88-vdW": [0.44, 0.71, 5.8, 7.1, 8.0], "RPBE": [0.41, 0.64, 6.6, 7.7, 8.6], "bonds_at_the_saddle": "Al–N 2.85 Å", "log10_prefactor": 13.4}, {"step": "Al(CH2CHCH2)(N(CH3)2)* + N(CH3)2* → Al(CH2CHCH2)(N(CH3)2)2*", "times": "2", "note": "Its lowest proposed path had no saddle. Any further barrier is the height of a pose on that path over the lowest one.", "rev-vdW-DF2": [-0.47, 0.16, 11.9, 12.3, 12.6], "r²SCAN+rVV10": [-0.51, 0.23, 11.1, 11.6, 12.0], "optB88-vdW": [-0.47, 0.13, 12.2, 12.6, 12.8], "RPBE": [-0.32, 0.06, 12.9, 13.1, 13.1], "log10_prefactor": 13.7}, {"step": "Al(CH2CHCH2)(N(CH3)2)2* → Al(CH2CHCH2)(N(CH3)2)2(g)", "times": "2", "rev-vdW-DF2": [2.7, 2.7, -6.2, -1.4, 2.0], "r²SCAN+rVV10": [2.96, 2.96, -9.0, -3.7, 0.0], "optB88-vdW": [2.76, 2.76, -6.9, -1.9, 1.6], "RPBE": [0.66, 0.66, 13.0, 13.1, 13.1], "log10_prefactor": 22.4}]}, {"dose": "H2", "sum": "2 NiAl(s) + Al(N(CH3)2)3* + 2 Al(N(CH3)2)2* + 5/2 H2(g) → Ni2Al3(s) + 2 Al(N(CH3)2)* + 5 HN(CH3)2(g)", "steps": [{"step": "Al(N(CH3)2)3* → Al(N(CH3)2)2* + N(CH3)2*", "values": "as above"}, {"step": "Al(N(CH3)2)2* → Al(N(CH3)2)* + N(CH3)2*", "times": "3", "rev-vdW-DF2": [0.81, 1.09, 2.5, 4.5, 5.9], "r²SCAN+rVV10": [0.84, 1.1, 2.4, 4.4, 5.8], "optB88-vdW": [0.83, 1.11, 2.3, 4.3, 5.7], "RPBE": [0.53, 0.93, 4.3, 5.9, 7.1], "bonds_at_the_saddle": "Al–N 2.89 Å", "log10_prefactor": 14.1}, {"step": "H2(g) → H2*", "times": "5/2", "rev-vdW-DF2": [-0.04, 0.0, 5.8, 5.7, 5.7], "r²SCAN+rVV10": [-0.04, 0.0, 5.8, 5.7, 5.7], "optB88-vdW": [-0.05, 0.0, 5.8, 5.7, 5.7], "RPBE": [0.01, 0.01, 5.8, 5.7, 5.7]}, {"step": "H2* → 2 H*", "times": "5/2", "note": "Its top is the highest of several saddles.", "rev-vdW-DF2": [-0.57, 0.21, 8.8, 9.0, 9.2], "r²SCAN+rVV10": [-0.86, 0.01, 10.9, 10.8, 10.7], "optB88-vdW": [-0.44, 0.33, 7.5, 8.0, 8.3], "RPBE": [-0.36, 0.38, 6.9, 7.5, 7.9], "bonds_at_the_saddle": "H–H 1.26 Å", "log10_prefactor": 10.9}, {"step": "Al(N(CH3)2)* + H* → AlH(N(CH3)2)*", "rev-vdW-DF2": [-0.09, 0.23, 10.8, 11.2, 11.5], "r²SCAN+rVV10": [0.06, 0.27, 10.3, 10.8, 11.2], "optB88-vdW": [-0.19, 0.21, 10.9, 11.3, 11.6], "RPBE": [0.27, 0.27, 8.8, 9.4, 9.9], "bonds_at_the_saddle": "Al–H 2.53 Å", "log10_prefactor": 13.2}, {"step": "AlH(N(CH3)2)* → AlH* + N(CH3)2*", "rev-vdW-DF2": [0.78, 1.01, 2.1, 3.9, 5.2], "r²SCAN+rVV10": [0.83, 1.01, 2.1, 3.9, 5.2], "optB88-vdW": [0.79, 1.05, 1.6, 3.5, 4.9], "RPBE": [0.83, 1.11, 0.9, 3.0, 4.4], "bonds_at_the_saddle": "Al–N 2.89 Å", "log10_prefactor": 12.7}, {"step": "AlH* → Al* + H*", "rev-vdW-DF2": [0.31, 0.59, 7.1, 8.2, 8.9], "r²SCAN+rVV10": [0.34, 0.68, 6.2, 7.4, 8.2], "optB88-vdW": [0.37, 0.63, 6.7, 7.8, 8.6], "RPBE": [0.43, 0.7, 5.9, 7.2, 8.1], "bonds_at_the_saddle": "Al–H 2.43 Å", "log10_prefactor": 13.3}, {"step": "N(CH3)2* + H* → HN(CH3)2*", "times": "5", "rev-vdW-DF2": [-0.38, 0.67, 6.6, 7.8, 8.7], "r²SCAN+rVV10": [-0.36, 0.75, 5.7, 7.1, 8.0], "optB88-vdW": [-0.38, 0.68, 6.5, 7.7, 8.6], "RPBE": [-0.64, 0.53, 8.1, 9.0, 9.7], "bonds_at_the_saddle": "N–H 1.71 Å", "log10_prefactor": 13.7}, {"step": "HN(CH3)2* → HN(CH3)2(g)", "times": "5", "rev-vdW-DF2": [1.11, 1.11, 6.1, 7.9, 9.2], "r²SCAN+rVV10": [1.22, 1.22, 5.0, 7.0, 8.4], "optB88-vdW": [1.16, 1.16, 5.5, 7.5, 8.8], "RPBE": [0.39, 0.39, 13.0, 13.1, 13.1], "log10_prefactor": 17.7}, {"step": "2 NiAl(s) + Al* → Ni2Al3(s)", "reaction_energy_eV": {"rev-vdW-DF2": -0.68, "r²SCAN+rVV10": -0.75, "optB88-vdW": -0.73, "RPBE": -0.77}}]}]}, "competing_reactions": {"fastest_steps_of_each_reactant_and_ligand": {"Ni(CH2CHCH2)2*": [{"step": "Ni(CH2CHCH2)2* → Ni(CH2CHCH2)* + CH2CHCH2*", "values": "as above"}, {"step": "Ni(CH2CHCH2)2* → Ni(CH2CHCH2)2(g)", "rev-vdW-DF2": [0.97, 0.97, 7.8, 9.5, 10.7], "r²SCAN+rVV10": [1.1, 1.1, 6.4, 8.3, 9.7], "optB88-vdW": [0.99, 0.99, 7.5, 9.3, 10.5], "RPBE": [-0.56, 0.0, 13.0, 13.1, 13.1], "log10_prefactor": 18.0}, {"step": "Ni(CH2CHCH2)2* → Ni(CH2CHCH2)(CH2CHCH)* + H*", "rev-vdW-DF2": [-0.47, 0.64, 7.4, 8.4, 9.1], "r²SCAN+rVV10": [-0.69, 0.57, 8.2, 9.1, 9.7], "optB88-vdW": [-0.31, 0.77, 6.0, 7.3, 8.2], "RPBE": [-0.46, 0.75, 6.3, 7.5, 8.4], "bonds_at_the_saddle": "C–H 1.79 Å", "log10_prefactor": 14.1}], "Al(N(CH3)2)3*": [{"step": "Al(N(CH3)2)3* → Al(N(CH3)2)2* + N(CH3)2*", "values": "as above"}, {"step": "Al(N(CH3)2)3* → Al(N(CH3)2)3(g)", "rev-vdW-DF2": [2.57, 2.57, -7.3, -2.6, 0.6], "r²SCAN+rVV10": [2.76, 2.76, -9.3, -4.3, -0.9], "optB88-vdW": [2.69, 2.69, -8.6, -3.7, -0.4], "RPBE": [0.75, 0.75, 12.1, 13.1, 13.1], "log10_prefactor": 19.9}], "H2*": [{"step": "H2* → H2(g)", "rev-vdW-DF2": [0.04, 0.04, 11.8, 11.7, 11.6], "r²SCAN+rVV10": [0.04, 0.04, 11.8, 11.7, 11.6], "optB88-vdW": [0.05, 0.05, 11.6, 11.6, 11.5], "RPBE": [-0.01, 0.0, 12.3, 12.1, 11.9], "log10_prefactor": 12.0}, {"step": "H2* → 2 H*", "values": "as above"}], "CH2CHCH2*": [{"step": "CH2CHCH2* → CH2CHCH* + H*", "rev-vdW-DF2": [0.18, 0.87, 4.7, 6.0, 7.0], "r²SCAN+rVV10": [0.0, 0.78, 5.6, 6.8, 7.7], "optB88-vdW": [0.27, 0.97, 3.6, 5.2, 6.2], "RPBE": [0.43, 1.09, 2.3, 4.1, 5.3], "bonds_at_the_saddle": "C–H 1.79 Å", "log10_prefactor": 13.7}], "N(CH3)2*": [{"step": "N(CH3)2* → CH3NCH2* + H*", "rev-vdW-DF2": [0.19, 0.82, 5.2, 6.5, 7.4], "r²SCAN+rVV10": [0.04, 0.73, 6.2, 7.3, 8.1], "optB88-vdW": [0.27, 0.93, 4.0, 5.5, 6.6], "RPBE": [0.37, 0.99, 3.4, 5.0, 6.2], "bonds_at_the_saddle": "C–H 1.56 Å", "log10_prefactor": 13.7}]}, "the_precursor_alone": {"about": "One dose and purge of the precursor on the clean face at 400 °C, in rev-vdW-DF2's simulation.", "gases_given_off_less_taken_up_per_nm2": {"H2(g)": 7.5, "Ni(CH2CHCH2)2(g)": -1.6, "C2H2(g)": 0.59, "CH3CHCH2(g)": 0.017}, "left_on_each_nm2": {"C2*": 4.3}, "one_of_its_routes": "3/2 NiAl(s) + Ni(CH2CHCH2)2(g) → 1/2 Ni5Al3(s) + 3 C2H2(g) + 2 H2(g)", "steps": [{"step": "Ni(CH2CHCH2)2(g) → Ni(CH2CHCH2)2*", "values": "as above"}, {"step": "Ni(CH2CHCH2)2* → Ni(CH2CHCH2)* + CH2CHCH2*", "values": "as above"}, {"step": "Ni(CH2CHCH2)* → Ni(CH2CHCH)* + H*", "rev-vdW-DF2": [0.55, 1.24, 0.4, 2.4, 3.9], "r²SCAN+rVV10": [0.41, 1.19, 1.0, 2.9, 4.3], "optB88-vdW": [0.65, 1.39, -1.2, 1.1, 2.7], "RPBE": [0.95, 1.52, -2.5, 0.0, 1.8], "bonds_at_the_saddle": "C–H 1.62 Å", "log10_prefactor": 13.3}, {"step": "Ni(CH2CHCH)* → Ni* + CH2CHCH*", "rev-vdW-DF2": [0.49, 0.89, 3.6, 5.3, 6.4], "r²SCAN+rVV10": [0.56, 1.04, 2.0, 3.9, 5.3], "optB88-vdW": [0.48, 0.83, 4.2, 5.7, 6.8], "RPBE": [0.56, 0.87, 3.8, 5.4, 6.5], "bonds_at_the_saddle": "Ni–C 2.42 Å", "log10_prefactor": 13.1}, {"step": "CH2CHCH2* → CH2CHCH* + H*", "values": "as above"}, {"step": "CH2CHCH* → CHCHCH* + H*", "times": "2", "rev-vdW-DF2": [0.04, 0.65, 7.4, 8.4, 9.1], "r²SCAN+rVV10": [-0.08, 0.66, 7.2, 8.3, 9.1], "optB88-vdW": [0.07, 0.68, 7.1, 8.2, 9.0], "RPBE": [0.17, 0.71, 6.7, 7.9, 8.7], "bonds_at_the_saddle": "C–H 1.83 Å", "log10_prefactor": 14.1}, {"step": "CHCHCH* → C2H2* + CH*", "times": "2", "rev-vdW-DF2": [0.06, 0.96, 3.2, 4.9, 6.1], "r²SCAN+rVV10": [0.0, 0.92, 3.6, 5.3, 6.4], "optB88-vdW": [0.09, 1.05, 2.2, 4.1, 5.4], "RPBE": [0.0, 0.91, 3.8, 5.4, 6.5], "bonds_at_the_saddle": "C–C 1.90 Å", "log10_prefactor": 13.4}, {"step": "2 CH* → C2H2*", "rev-vdW-DF2": [-0.52, 0.97, 2.6, 4.4, 5.7], "r²SCAN+rVV10": [-0.52, 1.05, 1.7, 3.7, 5.1], "optB88-vdW": [-0.5, 0.96, 2.7, 4.5, 5.8], "RPBE": [-0.55, 0.98, 2.5, 4.3, 5.6], "bonds_at_the_saddle": "C–C 2.20 Å", "log10_prefactor": 13.0}, {"step": "C2H2* → C2H2(g)", "times": "3", "rev-vdW-DF2": [2.15, 2.15, -5.3, -1.4, 1.3], "r²SCAN+rVV10": [2.46, 2.46, -8.5, -4.1, -1.0], "optB88-vdW": [2.06, 2.06, -4.3, -0.6, 2.0], "RPBE": [1.46, 1.46, 2.0, 4.6, 6.5], "log10_prefactor": 17.5}, {"step": "2 H* → H2*", "times": "2", "note": "Its top is the highest of several saddles.", "rev-vdW-DF2": [0.57, 0.78, 5.4, 6.9, 7.9], "r²SCAN+rVV10": [0.86, 0.87, 4.4, 6.1, 7.3], "optB88-vdW": [0.44, 0.78, 5.5, 7.0, 8.0], "RPBE": [0.36, 0.74, 5.8, 7.3, 8.3], "bonds_at_the_saddle": "H–H 1.26 Å", "log10_prefactor": 13.8}, {"step": "H2* → H2(g)", "times": "2", "values": "as above"}, {"step": "Ni* → Ni(s)", "values": "as above"}, {"step": "5/2 NiAl(s) → 1/2 Ni5Al3(s) + Al*", "times": "3/5", "reaction_energy_eV": {"rev-vdW-DF2": 1.19, "r²SCAN+rVV10": 1.42, "optB88-vdW": 1.12, "RPBE": 1.33}}, {"step": "2/3 Ni(s) + Al* → 1/3 Ni2Al3(s)", "times": "3/2", "reaction_energy_eV": {"rev-vdW-DF2": -1.22, "r²SCAN+rVV10": -1.33, "optB88-vdW": -1.2, "RPBE": -1.33}}, {"step": "5/9 Ni2Al3(s) → 2/9 Ni5Al3(s) + Al*", "times": "9/10", "reaction_energy_eV": {"rev-vdW-DF2": 0.91, "r²SCAN+rVV10": 1.05, "optB88-vdW": 0.9, "RPBE": 1.02}}]}, "by_thermodynamics": {"about": "Each reactant's most favourable overall reaction by itself or with the film, whatever its rate, among the calculated solids and this network's gases, by rev-vdW-DF2's free energy at 300 °C.", "Ni(CH2CHCH2)2": {"reaction": "3/2 NiAl(s) + Ni(CH2CHCH2)2(g) → 1/2 Ni5Al3(s) + 7/2 C(s) + 5/2 CH4(g)", "electronic energy, and free energy at 200, 300 and 400 °C with each gas at 1 bar, in eV": {"rev-vdW-DF2": [-4.17, -4.91, -5.05, -5.19], "r²SCAN+rVV10": [-4.21, -4.95, -5.09, -5.23], "optB88-vdW": [-4.21, -4.95, -5.1, -5.23], "RPBE": [-3.55, -4.29, -4.43, -4.57]}, "agreement": "The functionals agree on the sign at 300 °C, where they differ by up to 0.67 eV, or 14% of its mean size."}, "Al(N(CH3)2)3": {"reaction": "10 NiAl(s) + [Al(N(CH3)2)3]2(g) → 2 Ni5Al3(s) + 6 AlN(s) + 3 C(s) + 9 CH4(g)", "electronic energy, and free energy at 200, 300 and 400 °C with each gas at 1 bar, in eV": {"rev-vdW-DF2": [-14.63, -19.82, -20.74, -21.63], "r²SCAN+rVV10": [-15.45, -20.65, -21.56, -22.46], "optB88-vdW": [-15.64, -20.83, -21.74, -22.64], "RPBE": [-13.9, -19.09, -20.0, -20.9]}, "agreement": "The functionals agree on the sign at 300 °C, where they differ by up to 1.74 eV, or 8% of its mean size."}, "H2": "none"}, "decomposition_in_the_gas": {"method": "Single points in Gaussian bases in our DFT code, on PBE0-D3(BJ) structures, for the single steps that a search with the learned potential OrbMol-v2 found likeliest. Saddles have transition-state theory's rates, and bonds that break without one a ceiling, from rejoining at every collision. The rates are for 10 Pa of the vapour in 100 Pa of N2, and are forward ones alone, so less is lost where the products rejoin. Surfaces, chains and routes of several steps aren't counted, and can be far faster. Against 5 measured rates of silanes' and aluminium alkyls' eliminations at high pressure, the rates were off by a mean factor of 18.1 in ωB97M-V, 19.8 in PBE0-D3(BJ) and 86.0 in r²SCAN-D4. As free-energy barriers, in ωB97M-V, 8 differences between them of over 0.2 eV (0.68 on average) were 29% off, and 100% had the right sign. So ωB97M-V missed our pass mark (tenfold, with differences under 50% off and 85% right in sign). No transition metal's rate was checked, nor the slowing at low pressure. These rates aren't in the simulation.", "Ni(CH2CHCH2)2": {"fastest_at_400_°C": "Ni(CH2CHCH2)2 → Ni + CH2CHCH2CH2CHCH2", "doubts": ["Some of these results are doubtful; see the notes after them."], "log10 of a ceiling on the calculated channels' forward rate per second at 200, 300 and 400 °C": {"ωB97M-V": [-9.1, -4.5, -1.2], "PBE0-D3(BJ)": [-11.0, -6.0, -2.5], "r²SCAN-D4": [-18.6, -11.8, -7.0], "ωB97M(2)": [-25.7, -17.7, -12.1], "CCSD(T)": [-18.4, -12.1, -7.7]}, "notes_on_the_results": {"doubts": ["The fastest channel, Ni(CH2CHCH2)2 → Ni + CH2CHCH2CH2CHCH2, needs a change of spin, so its real rate may be lower by many powers of ten.", "ωB97M-V's energy of Ni(CH2CHCH2)2 → Ni + CH2CHCH2CH2CHCH2 is 84 kJ/mol below CCSD(T)'s 334 (both electronic), so the main value is unsure.", "The energy of Ni(CH2CHCH2)2 → Ni + CH2CHCH2CH2CHCH2 by ωB97M(2) lies 66 kJ/mol outside the other functionals' 250 to 357 (all electronic). Either side may be wrong."]}}, "Al(N(CH3)2)3": {"fastest_at_400_°C": "Al(N(CH3)2)3 → AlH(N(CH3)2)2 + CH3NCH2", "doubts": ["These are the rates of the route through single Al(N(CH3)2)3 alone, and neither the vapour's rate nor a ceiling on it: at 300 °C it's mostly oligomers, which may decompose far faster by themselves.", "Some of these results are doubtful; see the notes after them."], "log10 of the calculated channels' forward rate per second at 200, 300 and 400 °C": {"ωB97M-V": [-10.5, -5.0, -1.2], "PBE0-D3(BJ)": [-9.6, -4.3, -0.5], "r²SCAN-D4": [-8.3, -3.2, 0.4], "ωB97M(2)": [-10.5, -5.0, -1.2], "CCSD(T)": [-10.8, -5.3, -1.4]}, "notes_on_the_results": {"doubts": ["The splitting of Al2(N(CH3)2)6 isn't counted as decomposition. In ωB97M-V, under 0.1% of the formula units in 10 Pa are single Al(N(CH3)2)3 at 100 °C, and 16.8% at 400 °C. The total lacks their reactions with each other, and the oligomers' own channels."]}}, "H2": {"fastest_at_400_°C": "H2 → 2 H", "log10 of a ceiling on the calculated channels' forward rate per second at 200, 300 and 400 °C": {"ωB97M-V": [-39.8, -31.6, -25.8], "PBE0-D3(BJ)": [-38.0, -30.1, -24.5], "r²SCAN-D4": [-39.4, -31.3, -25.6], "ωB97M(2)": [-39.8, -31.6, -25.8], "CCSD(T)": [-40.2, -31.9, -26.1]}}}}, "simulated_growth": {"about": "Simulated every 25 °C. Growth is the metal's atoms a nm² in the last cycle, and counts from 0.15. It's unlimited, as in chemical vapour deposition, if it's over 30 or if a dose of the precursor by itself still deposits over a quarter as much after 200 to 1,900 s of it, on the shared steps, which lack any traps or routes that this cycle's add. That deposit may then still be changing, by tenfold or more. What one reactant deposits otherwise is named at about that share, and etching is a net loss of the metal. Such rates assume an endless supply of gas. Self-limited growth needn't be saturated, since the cycle may clear the residues that stop a reactant by itself. A window is where growth is self-limited, the metal's share of the deposit is within 9 at.% of the film's, the precursor doesn't go on depositing with its residues, and no foreign solid is named. One is named only if it's favoured at the end of every dose (in unlimited growth, of the precursor's), among the elements and the incomplete set of compounds, nearly all binary, that were calculated. The face also has to hold over one atom a nm² of each of its foreign elements, even if only in whole ligands, so a solid may be favoured within a window too. Of several, the one that gains most for each of its atoms is named, though another may be more stable. Where the cycles swing, and no solid passes that test in all of them, one that passes it in over half of them is named. Wherever growth passed those tests as self-limited, up to five cycles were also run with the precursor's dose 100 times as long, and likewise with that of any co-reactant with Al or Zn. The precursor's part of a deposit is its metal, and that co-reactant's is all the rest. Unless that part was then under 4.5 atoms a nm², or under 7.5 times the usual growth, whole runs followed with the dose 10 and 100 times as long, and one that swings gives its mean. A rise from one length to the next is steep if each usual dose's length adds over 0.15 atoms a nm², and over a quarter of the usual growth. Growth doesn't count as self-limited where that part passes 45 atoms a nm² (80 for the precursor on a metal, with a co-reactant of Si or B, or with one of Al or Zn where the precursor alone deposits under 0.15) with or after a steep rise, even if it then levels off. Where the hundredfold dose gave under 45, but over 13.5 and over 22.5 times the usual growth, a dose 1,000 times as long was run too, which counts only if its own rise is steep. All those runs start from the clean face, which a longer dose can poison sooner, so a rise can be missed. The amounts are given up to 400 °C, and not for the further runs. All four functionals put every checked deposition from a halide, a carbonyl or RuO4 too far uphill, by about half of its enthalpy's mean size, so a lack of growth, or etching, may be false even where they agree.", "doubt": "Any metal from the precursor by itself grows at this compound face's rates, though it would soon cover the face, so such growth may be false. The precursor's carbon has no sink in the model's main runs, so any that stays shuts the face, and limits the growth by assumption. A lack of deposition by the precursor alone, or a window's upper end, is therefore no sign that it's stable. In the other limit, if its carbon can also become graphite with no barrier, which may be too easy, the precursor alone first goes on depositing at 150 °C in rev-vdW-DF2. Only bare C atoms and chains become graphite, so any other fragments can jam the face, and delay that by over 100 K. At 375 to 400 °C in rev-vdW-DF2; 375 to 400 °C in optB88-vdW the cycles don't settle, but swing, and their mean is given. Such swings need the model's uniform layer, and may not be real. In rev-vdW-DF2 at 250 to 275 and 325 to 400 °C a dose converts or removes nearly all of the main solid in the one layer within reach, so with a deeper reach it might go on.", "rev-vdW-DF2": {"outcomes": {"50 to 100 °C": "no growth of NiAl, with solid AlN favoured", "125 to 150 °C": "self-limited growth, off the film's composition, with solid AlN favoured", "175 °C": "self-limited growth, with solid C favoured", "200 to 225 °C": "self-limited growth, off the film's composition, with solid C favoured", "250 to 275 °C": "growth, off the film's composition, with solid AlN favoured; a dose converts or removes nearly all of the main solid within reach, so the amounts may depend on that assumed depth; the co-reactant by itself, from the clean face, goes on depositing its own metal", "300 °C": "growth, off the film's composition, with solid C favoured; the co-reactant by itself, from the clean face, goes on depositing its own metal", "325 to 575 °C": "the cycles deposit an excess of the co-reactant's metal, off the film's composition; a dose converts or removes nearly all of the main solid within reach, so the amounts may depend on that assumed depth; the co-reactant by itself, from the clean face, goes on depositing its own metal", "600 to 650 °C": "the cycles deposit an excess of the co-reactant's metal, off the film's composition; the co-reactant by itself, from the clean face, goes on depositing its own metal"}, "°C": [100, 150, 200, 250, 300, 350, 400], "Ni in a cycle": [0.081, 0.56, 1.6, 2.6, 3.8, 3.7, 3.1], "Al in a cycle": [0.12, 0.83, 2.3, 5.6, 23, 180, 200], "Ni from the precursor alone, with no sink for its carbon": [0.011, 0, 0.0064, 0.067, 0.32, 0, 0], "the same if its residues can form solids": [0.011, 0, 0.0069, 0.086, 0.51, 0.75, 0], "Ni from the precursor alone, if its residues can form solids, and its carbon graphite, with no barrier": [0.011, 0.25, 3.2, 39, 420, 3300, 17000], "atoms from Al(N(CH3)2)3 alone, in one dose after a long exposure of the clean face": [0, 0.0097, 0.038, 1.2, 18, 180, 1100], "where_the_layer_swings_from_cycle_to_cycle_so_that_the_last_ones'_mean_is_given": "375 to 650 °C", "C left in broken ligands by its first dose": [6.4, 7.8, 8.6, 8.6, 8.6, 8.6, 8.6], "at_100_°C_where_the_cycles_give_no_growth": {"left_on_each_nm2": {"Al*": 2.8, "Ni(CH2CHCH2)*": 2.1, "C2H2*": 1.6, "Al(N(CH3)2)2*": 1.5}, "most_limiting_step": "None was confirmed. Making Ni(CH2CHCH2)* → Ni(CH2CHCH)* + H* ten times faster both ways raises the growth a few cycles later from 0.081 to 0.14, the most of 35 tried that pile up no residue, but that gain fades. Over the last 20 of 200 more cycles the mean growth is 0.12 with that haste, and 0.085 without. No other step was followed so long."}}, "r²SCAN+rVV10": {"outcomes": {"50 to 100 °C": "no growth of NiAl, with solid AlN favoured", "125 °C": "self-limited growth, with solid AlN favoured", "150 to 225 °C": "self-limited growth, off the film's composition, with solid AlN favoured", "250 to 275 °C": "self-limited growth, with solid AlN favoured", "300 to 450 °C": "self-limited growth", "475 to 550 °C": "self-limited growth, off the film's composition", "575 to 600 °C": "self-limited growth, off the film's composition; a dose converts or removes nearly all of the main solid within reach, so the amounts may depend on that assumed depth", "625 °C": "self-limited growth, off the film's composition", "650 °C": "growth, off the film's composition; the deposit rises steeply with a longer dose of Al(N(CH3)2)3, to several layers"}, "°C": [100, 150, 200, 250, 300, 350, 400], "Ni in a cycle": [0.025, 0.44, 1.5, 1.9, 2.0, 2.0, 1.8], "Al in a cycle": [0.034, 0.053, 0.11, 1.7, 2.1, 2.4, 2.4], "Ni from the precursor alone, with no sink for its carbon": [0, 0, 0, 0, 0, 0, 0], "Ni from the precursor alone, if its residues can form solids, and its carbon graphite, with no barrier": [0, 0.27, 2.1, 24, 280, 2400, 14000], "still_changing_in_the_last_cycle": "150 °C", "C left in broken ligands by its first dose": [6.3, 6.8, 11, 8.6, 8.6, 8.6, 8.6], "at_100_°C_where_the_cycles_give_no_growth": {"left_on_each_nm2": {"Ni(CH2CHCH2)*": 2.6, "Al(N(CH3)2)2*": 1.8, "C2H2*": 1.2, "Al(N(CH3)2)*": 0.54}, "most_limiting_step": "Ni(CH2CHCH)* → Ni* + CH2CHCH*, in the dose and purge of Al(N(CH3)2)3. Its barrier on the bare face is 1.04 eV. Made ten times faster both ways, it raises the growth a few cycles later from 0.025 to 0.12, the most of 33 tried that pile up no residue. Over the last 20 of 200 more cycles the mean growth is 0.065 with that haste, and 0.026 without. It makes a bare adatom, which real growth may not need."}}, "optB88-vdW": {"outcomes": {"50 to 125 °C": "no growth of NiAl, with solid AlN favoured", "150 to 225 °C": "self-limited growth, off the film's composition, with solid AlN favoured", "250 to 275 °C": "self-limited growth, off the film's composition, with solid C favoured", "300 °C": "growth, off the film's composition, with solid C favoured; a dose converts or removes nearly all of the main solid within reach, so the amounts may depend on that assumed depth; the co-reactant by itself, from the clean face, goes on depositing its own metal", "325 °C": "growth, off the film's composition, with solid C favoured; a dose converts or removes nearly all of the main solid within reach, so the amounts may depend on that assumed depth; the co-reactant by itself, from the clean face, goes on depositing its own metal; the precursor by itself deposits more if its residues can form Ni3C (which is unstable to its elements at 300 °C, and so stands for an impure film)", "350 °C": "growth, off the film's composition; a dose converts or removes nearly all of the main solid within reach, so the amounts may depend on that assumed depth; the co-reactant by itself, from the clean face, goes on depositing its own metal; the precursor by itself deposits more if its residues can form Ni3C (which is unstable to its elements at 300 °C, and so stands for an impure film)", "375 °C": "growth, off the film's composition; a dose converts or removes nearly all of the main solid within reach, so the amounts may depend on that assumed depth; the co-reactant by itself, from the clean face, goes on depositing its own metal", "400 to 650 °C": "the cycles deposit an excess of the co-reactant's metal, off the film's composition; a dose converts or removes nearly all of the main solid within reach, so the amounts may depend on that assumed depth; the co-reactant by itself, from the clean face, goes on depositing its own metal"}, "°C": [100, 150, 200, 250, 300, 350, 400], "Ni in a cycle": [0, 0.34, 0.66, 3.1, 5.2, 4.5, 3.6], "Al in a cycle": [0.015, 0.5, 1.0, 5.2, 17, 17, 49], "Ni from the precursor alone, with no sink for its carbon": [0, 0.024, 0.019, 0.051, 0.52, 0, 0], "the same if its residues can form solids": [0, 0.024, 0.019, 0.065, 0.99, 3.7, 0], "Ni from the precursor alone, if its residues can form solids, and its carbon graphite, with no barrier": [0, 0.052, 1.5, 12, 110, 810, 3600], "atoms from Al(N(CH3)2)3 alone, in one dose after a long exposure of the clean face": [0.015, 0, 0.028, 0.14, 2.8, 35, 300], "atoms a nm² in a cycle with longer doses of Ni(CH2CHCH2)2": {"275 °C": {"times as long": [1, 10, 100], "Ni": [4.3, 7.5, 35], "Al": [8.9, 14, 56]}}, "atoms a nm² in a cycle with longer doses of Al(N(CH3)2)3": {"275 °C": {"times as long": [1, 10, 100], "Ni": [4.3, 4.8, 4.9], "Al": [8.9, 18, 73]}}, "where_the_layer_swings_from_cycle_to_cycle_so_that_the_last_ones'_mean_is_given": "350 to 650 °C", "C left in broken ligands by its first dose": [5.2, 5.1, 6.2, 8.5, 8.5, 8.6, 8.6], "at_125_°C_where_the_cycles_give_no_growth": {"left_on_each_nm2": {"Ni(CH2CHCH2)*": 3.7, "Al*": 2.4, "Al(N(CH3)2)2*": 1.6, "Al(N(CH3)2)*": 0.93}, "most_limiting_step": "Ni(CH2CHCH2)* → Ni(CH2CHCH)* + H*, in the dose and purge of Al(N(CH3)2)3. Its barrier on the bare face is 1.39 eV. Made ten times faster both ways, it raises the growth a few cycles later from 0.043 to 0.22, the most of 31 tried that pile up no residue. Over the last 20 of 200 more cycles the mean growth is 0.2 with that haste, and 0.043 without."}}, "RPBE": {"outcomes": {"50 to 175 °C": "no growth of NiAl", "200 to 225 °C": "no growth of NiAl, with solid C favoured", "250 to 275 °C": "no growth of NiAl, with solid AlN favoured", "300 to 325 °C": "no growth of NiAl, with solid C favoured", "350 to 450 °C": "no growth of NiAl", "475 to 525 °C": "no growth of NiAl; the co-reactant by itself, from the clean face, goes on depositing its own metal", "550 to 650 °C": "the cycles deposit an excess of the co-reactant's metal; the co-reactant by itself, from the clean face, goes on depositing its own metal"}, "°C": [100, 150, 200, 250, 300, 350, 400], "Ni in a cycle": [0, 0, 0, 0, 0, 0, 0], "Al in a cycle": [0, 0, 0, 0, 0, 0, 0], "Ni from the precursor alone, with no sink for its carbon": [0, 0, 0, 0, 0, 0, 0], "Ni from the precursor alone, if its residues can form solids, and its carbon graphite, with no barrier": [0, 0, 0, 0, 0, 0, 0], "still_changing_in_the_last_cycle": "475 °C", "C left in broken ligands by its first dose": [0, 0, 0, 0, 0, 0, 0], "at_400_°C_where_the_cycles_give_no_growth": {"left_on_each_nm2": {"Al*": 4.8, "Al(N(CH3)2)*": 0.053}, "most_limiting_step": "Ni(CH2CHCH2)2* → Ni(CH2CHCH2)* + CH2CHCH2*, in the dose and purge of Ni(CH2CHCH2)2. Its barrier on the bare face is 0.00 eV. Made ten times faster both ways, it raises the growth a few cycles later from 9.8e-05 to 0.00018, the most of 35 tried that pile up no residue. Over the last 20 of 200 more cycles the mean growth is 0.00018 with that haste, and 9.8e-05 without."}}, "rev-vdW-DF2, if every adsorbate crowds every other": {"50 to 125 °C": "no growth of NiAl, with solid C favoured", "150 to 200 °C": "self-limited growth, off the film's composition, with solid C favoured", "225 °C": "growth, off the film's composition, with solid C favoured; the deposit rises steeply with a longer dose of Ni(CH2CHCH2)2, to several layers", "250 °C": "growth, with solid C favoured; the deposit rises steeply with a longer dose of Ni(CH2CHCH2)2, to several layers", "275 °C": "unlimited growth, with solid C favoured; a dose converts or removes nearly all of the main solid within reach, so the amounts may depend on that assumed depth", "300 °C": "unlimited growth, off the film's composition, with solid C favoured; a dose converts or removes nearly all of the main solid within reach, so the amounts may depend on that assumed depth", "325 to 425 °C": "unlimited growth, off the film's composition, with solid C favoured", "450 to 650 °C": "unlimited growth, off the film's composition, with solid C favoured; the precursor by itself deposits more if its residues can form Ni3C (which is unstable to its elements at 300 °C, and so stands for an impure film)"}}, "one_simulated_cycle": {"about": "Cycle 100 of rev-vdW-DF2's simulation at 175 °C, on each nm². Only the largest amounts are given.", "doses": [{"dose": "Ni(CH2CHCH2)2", "gases_given_off_less_taken_up": {"H2(g)": 1.7, "Ni(CH2CHCH2)2(g)": -0.83, "C2H2(g)": 0.1, "HCN(g)": 0.0068}, "left_after_its_purge": {"C2*": 3.0, "Al(CH2CHCH2)(N(CH3)2)*": 0.66, "C2H2*": 0.6, "CHCHCH*": 0.38, "CHC*": 0.31, "Al(CH2CHCH2)*": 0.19}, "change_in_solids": {"NiAl(s)": 2.7, "Ni2Al3(s)": -0.49, "Ni3Al4(s)": -0.3}}, {"dose": "Al(N(CH3)2)3", "gases_given_off_less_taken_up": {"H2(g)": 0.96, "[Al(N(CH3)2)3]2(g)": -0.89, "Al(CH2CHCH2)(N(CH3)2)2(g)": 0.82, "C2H2(g)": 0.15, "CH3NCH2(g)": 0.14, "Ni(CH2CHCH2)2(g)": 0.019, "Al(N(CH3)2)3(g)": 0.018}, "left_after_its_purge": {"C2*": 3.9, "Al(N(CH3)2)2*": 1.6, "Al(N(CH3)2)3*": 0.36, "NH*": 0.17, "C2H2*": 0.15, "Al*": 0.13}, "change_in_solids": {"NiAl(s)": 0.16, "Ni2Al3(s)": -0.034, "Ni3Al4(s)": -0.032}}, {"dose": "H2", "gases_given_off_less_taken_up": {"H2(g)": -3.1, "HN(CH3)2(g)": 2.3, "CH3NCH2(g)": 0.91, "C2H4(g)": 0.81, "HCN(g)": 0.32, "CH3CHCH2(g)": 0.12, "CH4(g)": 0.091}, "left_after_its_purge": {"C2*": 1.9, "C2H2*": 0.94, "Al*": 0.58, "CHC*": 0.41, "Al(N(CH3)2)*": 0.3, "Al(N(CH3)2)2*": 0.23}, "change_in_solids": {"NiAl(s)": -2.4, "Ni2Al3(s)": 0.6, "Ni3Al4(s)": 0.39}}]}, "simulated_window_up_to_400_°C": {"rev-vdW-DF2": "none", "r²SCAN+rVV10": "300 to 400 °C", "optB88-vdW": "none", "RPBE": "none", "agreement": "The functionals disagree on whether there is one.", "rev-vdW-DF2, if every adsorbate crowds every other": "none", "what the precursor's own deposition leaves of each window if its carbon can also become graphite with no barrier": {"r²SCAN+rVV10": "none"}, "self-limited growth, without the window's other conditions": {"rev-vdW-DF2": "125 to 225 °C", "r²SCAN+rVV10": "125 to 400 °C", "optB88-vdW": "150 to 275 °C", "RPBE": "none"}}}